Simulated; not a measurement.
{"material": "amorphous As₃₅Se₆₅", "family": "selector and phase-change alloys", "design": {"base": "Se", "second": "As", "second_percent": 35, "third": null, "third_percent": 0, "fourth": null, "fourth_percent": 0}, "nominal_atomic_percent": {"As": 35.0, "Se": 65.0}, "method": "One cell of this glass, which learned potentials quenched from the melt and DFT then relaxed. One cell's values scatter about the glass's. The melts were cooled under a load, which was chosen to bring six trial glasses near their measured densities. So fast a quench leaves more disorder than a real glass has, and the composition may really crystallise or unmix. VASP then calculated the cells in r²SCAN+rVV10 at one k-point, without spin. A cell counts as relaxed if no force is over 0.15 eV/Å. A learned potential proposes how the ions follow a strain or a field, and directions in which it slides are pinned. That can leave one cell's modulus a fifth too high. The moduli are Voigt's averages, an upper bound. Neighbours are counted within 0.4 Å of the sum of their covalent radii but not across four-membered rings, and their means are over the atoms. The mean bond length averages each kind of bond's median. The formation energy is from the elements' crystals and molecules, whose runs had their own cutoff and k-meshes, with no correction. The electrons' responses are plain r²SCAN's. The spectrum is of independent electrons on a finer mesh, with the empty bands raised by HSE06's shift. Tauc's line is fitted where α is 100,000 to 400,000 per cm. The index is at 1550 nm, from that spectrum alone. The index leaves out the defects' absorption, below the Tauc gap or under 0.25 eV in r²SCAN. A nearly gapless cell's index can be a fifth from the others'.", "check_against_measurements": {"summary": "Against measurements on chalcogenide films and glasses, this method's mean error, and its root-mean-square error in a change, were: density 3% low and 4% (32 cases, and 1 with no value); Young's modulus 14% low and 20% (32 cases); index 7% high and 11% (18 cases); dielectric constant κ 4% high and 24% (8 cases, and 2 with no value); Tauc gap 22% low and 29% (27 cases). Over amorphous materials of all sorts, they were 1% high and 2% for 50 bond lengths, and 1% high and 13% for 53 coordination numbers. Between like materials the Tauc gap did no better than predicting no change. There were too few cases to judge dielectric constant κ. No formation energy or thermal conductivity was compared.", "properties": {"density": {"bar": "met", "least_change_taken_as_resolved": "10%"}, "Young's modulus": {"bar": "missed, with an error in a change of 20%, against a bar of 13% and 44% for predicting no change", "least_change_taken_as_resolved": "22%"}, "refractive index": {"bar": "missed, with an error in a change of 11%, against a bar of 3.5% and 22% for predicting no change", "least_change_taken_as_resolved": "13%"}, "mean bond length": {"bar": "missed, with an error in a change of 2.7% among films, against a bar of 2% and 22% for predicting no change", "least_change_taken_as_resolved": "4%"}, "mean coordination number": {"bar": "missed, with an error in a change of 13% (15% among films), against a bar of 10% and 69% for predicting no change", "least_change_taken_as_resolved": "17%"}}, "failed": {"Tauc gap, between like materials": "an error in a change of 29%, against a bar of 9% and 24% for predicting no change"}}, "atoms_in_the_cell": {"As": 36, "Se": 66}, "density_g_per_cm3": 4.406, "youngs_modulus_gpa": 16.64, "mean_coordination": 2.353, "mean_bond_length_angstrom": 2.425, "formation_energy_ev_per_atom": -0.025, "refractive_index": 2.84, "tauc_gap_ev": 1.637, "bulk_modulus_gpa": 14.457, "shear_modulus_gpa": 6.36, "hse06_gap_between_levels_at_gamma_ev": 0.341, "failures": ["It gave no response to a field. Its gap in r²SCAN is under 0.25 eV, which is too narrow for a finite field."], "structure_from_the_learned_potential": {"cubic_cell_side_angstrom": 14.46, "positions_angstrom": {"As": [[8.732, 3.445, 12.032], [8.977, 4.086, 8.47], [7.378, 14.412, 7.246], [7.685, 2.073, 2.892], [13.979, 1.291, 12.895], [13.558, 5.08, 6.806], [11.364, 7.971, 6.226], [4.767, 8.165, 13.032], [10.096, 13.627, 2.874], [8.163, 11.626, 9.039], [2.323, 5.12, 1.116], [5.485, 8.23, 5.289], [1.196, 12.01, 11.172], [11.494, 8.525, 12.608], [12.849, 8.605, 9.388], [11.846, 4.275, 12.373], [10.684, 6.23, 0.92], [1.847, 11.2, 4.584], [2.103, 8.096, 2.904], [5.131, 11.609, 6.983], [2.194, 8.594, 9.759], [6.328, 6.003, 7.452], [2.644, 5.663, 5.409], [12.226, 14.171, 9.889], [2.626, 14.05, 14.147], [8.852, 9.724, 5.298], [6.74, 8.5, 10.448], [0.713, 2.326, 7.982], [8.277, 10.083, 2.01], [2.744, 5.426, 8.728], [0.305, 12.96, 7.759], [11.557, 10.829, 0.671], [5.327, 8.283, 1.993], [8.102, 0.334, 13.589], [5.118, 2.898, 0.569], [10.755, 13.905, 6.478]], "Se": [[3.279, 12.706, 12.218], [11.216, 3.98, 0.222], [14.287, 11.527, 5.878], [0.372, 8.223, 8.124], [3.888, 14.353, 7.74], [12.511, 7.574, 0.111], [3.236, 7.952, 6.084], [7.541, 2.95, 10.008], [9.202, 7.339, 5.392], [11.978, 14.059, 4.421], [13.678, 4.119, 8.956], [0.236, 13.847, 14.196], [5.286, 2.409, 12.641], [9.001, 1.092, 5.904], [8.269, 6.403, 8.808], [12.071, 6.305, 2.92], [1.163, 9.602, 11.668], [6.203, 0.216, 2.124], [2.165, 0.351, 6.272], [4.365, 5.062, 14.241], [2.131, 6.428, 10.871], [3.777, 2.723, 3.822], [5.178, 10.04, 3.679], [3.004, 12.288, 1.314], [0.632, 4.668, 13.896], [1.461, 2.737, 12.822], [13.17, 7.281, 11.371], [14.402, 0.667, 10.57], [12.886, 11.992, 9.116], [2.536, 2.334, 1.874], [11.931, 4.106, 3.741], [8.567, 10.097, 10.818], [11.439, 13.266, 0.881], [5.781, 12.156, 9.233], [1.787, 7.544, 0.6], [7.006, 7.334, 12.527], [8.901, 13.693, 10.113], [2.135, 11.825, 8.936], [5.059, 5.585, 9.418], [10.598, 10.196, 6.881], [2.806, 3.066, 9.017], [6.762, 12.763, 5.607], [9.461, 13.21, 12.342], [5.283, 9.875, 0.215], [4.464, 5.001, 3.891], [7.681, 7.74, 2.146], [6.254, 9.389, 7.236], [9.944, 5.521, 11.517], [2.138, 13.282, 3.308], [9.81, 1.418, 2.025], [7.393, 3.759, 1.223], [10.268, 10.171, 3.343], [0.863, 6.24, 3.897], [12.153, 0.945, 7.77], [9.355, 10.235, 14.331], [0.434, 3.312, 5.798], [5.975, 0.171, 12.446], [7.443, 3.991, 6.597], [7.552, 13.222, 0.895], [11.426, 6.929, 8.398], [11.322, 4.346, 5.964], [10.795, 2.215, 11.68], [12.466, 10.771, 12.878], [4.852, 9.805, 11.275], [5.549, 1.542, 7.18], [0.545, 9.93, 2.987]]}}, "structure_relaxed_by_dft": {"cubic_cell_side_angstrom": 14.392, "positions_angstrom": {"As": [[8.57, 3.851, 12.014], [9.038, 4.163, 8.304], [7.39, 14.216, 7.129], [7.162, 1.703, 2.862], [13.853, 1.406, 12.714], [13.601, 4.867, 6.603], [11.51, 7.843, 6.099], [4.871, 8.063, 13.01], [10.003, 13.747, 2.823], [8.293, 11.557, 9.03], [2.431, 5.266, 1.069], [5.346, 8.157, 5.227], [1.088, 11.922, 11.094], [11.43, 8.651, 12.551], [12.749, 8.478, 9.254], [11.524, 4.565, 13.006], [10.648, 6.949, 1.444], [1.736, 11.145, 4.769], [2.145, 8.054, 3.034], [5.126, 11.443, 6.965], [2.232, 8.495, 9.805], [6.274, 5.927, 7.41], [2.575, 5.555, 5.607], [12.146, 14.343, 9.826], [2.516, 13.907, 14.088], [8.828, 9.459, 5.258], [6.858, 8.597, 10.393], [0.826, 2.203, 7.948], [8.297, 10.126, 2.109], [2.82, 5.345, 8.83], [0.227, 12.972, 7.714], [11.549, 10.996, 0.669], [5.32, 8.296, 2.033], [8.073, 0.268, 13.452], [4.771, 2.75, 0.205], [10.806, 13.933, 6.317]], "Se": [[3.143, 12.873, 11.995], [10.06, 4.802, 0.546], [14.002, 11.555, 5.886], [0.436, 8.167, 8.136], [3.872, 14.113, 7.657], [12.497, 7.585, 0.056], [3.13, 7.912, 6.12], [7.728, 2.941, 9.952], [9.426, 7.113, 5.135], [11.919, 14.365, 4.211], [13.775, 3.977, 8.82], [0.11, 13.946, 14.095], [5.423, 2.19, 12.153], [8.921, 1.001, 5.709], [8.295, 6.455, 8.625], [12.465, 6.31, 2.976], [1.239, 9.555, 11.715], [5.819, 14.374, 1.662], [2.245, 14.294, 5.983], [4.145, 4.895, 13.713], [2.114, 6.332, 10.947], [4.077, 2.58, 4.016], [5.013, 10.031, 3.714], [2.655, 11.98, 1.12], [0.443, 4.505, 14.227], [1.339, 2.94, 12.7], [13.062, 7.33, 11.338], [0.054, 0.699, 10.461], [12.639, 12.13, 9.069], [2.939, 2.279, 2.043], [12.094, 4.071, 3.511], [8.591, 10.236, 10.976], [11.236, 13.428, 0.736], [5.881, 11.964, 9.191], [1.845, 7.573, 0.655], [7.088, 7.248, 12.365], [8.974, 13.712, 9.982], [2.002, 11.684, 8.881], [5.139, 5.56, 9.483], [10.47, 9.876, 6.964], [2.913, 2.959, 8.991], [6.716, 12.571, 5.514], [9.671, 13.303, 12.195], [5.403, 9.8, 0.193], [4.598, 4.873, 4.347], [7.651, 7.774, 2.333], [6.247, 9.214, 7.168], [10.14, 5.601, 11.294], [2.483, 13.01, 3.342], [9.345, 1.523, 1.911], [6.621, 3.611, 1.428], [10.298, 10.241, 3.41], [1.042, 6.004, 3.81], [12.034, 1.13, 7.668], [9.342, 10.261, 14.339], [0.62, 3.067, 5.673], [6.052, 14.385, 12.095], [7.391, 3.901, 6.556], [7.436, 12.985, 0.7], [11.606, 6.619, 8.206], [11.398, 4.108, 5.747], [10.518, 2.433, 12.462], [12.459, 10.899, 12.82], [4.897, 9.741, 11.279], [5.539, 1.389, 7.163], [0.488, 9.771, 3.178]]}}, "run_times": ["melt and quench on a learned NEP in LAMMPS, and an anneal on PET-MAD-S 1.6, 6 runs (97 to 102 atoms): 726 to 1,406 s each on 4 vCPUs (AMD EPYC, Intel Xeon).", "r²SCAN+rVV10 relaxation in VASP, 6 runs (97 to 102 atoms): 519 to 3,301 s each on 16 vCPUs (AMD EPYC, Intel Xeon).", "r²SCAN response to a field in VASP, with no result, 2 runs: 69 to 143 s each on 16 vCPUs (AMD EPYC).", "r²SCAN+rVV10 elastic constants in VASP, 6 runs (97 to 102 atoms): 604 to 1,241 s each on 16 vCPUs (AMD EPYC, Intel Xeon).", "HSE06 levels in VASP, 4 runs (97 to 102 atoms): 183 to 275 s each on 16 vCPUs (AMD EPYC, Intel Xeon).", "r²SCAN optical spectrum in VASP, 4 runs (97 to 102 atoms): 538 to 1,043 s each on 16 vCPUs (AMD EPYC, Intel Xeon).", "r²SCAN response to a field in VASP, 2 runs (98 atoms): 1,313 to 2,313 s each on 16 vCPUs (AMD EPYC, Intel Xeon).", "r²SCAN+rVV10 force constants in VASP, 2 runs (98 atoms): 422 to 572 s each on 16 vCPUs (AMD EPYC, Intel Xeon)."]}